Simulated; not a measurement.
{"formula": "BeAl2O4", "space_group": "Pnma", "property": "relaxed structure and ground state", "method": {"name": "B3LYP", "program": "dft", "in_general": "The crystal is relaxed with density functional theory in a plane-wave PAW code, using B3LYP, a hybrid functional that was fitted to molecules, with a fifth of exact exchange, with spin. DFT starts from a learned potential's guess (PET-MAD or PET-OMat) where that lies near the starting structure, and from the starting structure too where the guess goes far. A few collinear magnetic orders are tried wherever a moment survives, and the relaxation keeps the starting symmetry unless such an order lowers it. All this is at 0 K, for perfectly ordered crystals, without zero-point energy, spin–orbit coupling, a Hubbard U or long-range dispersion forces. Here r²SCAN relaxes each crystal first and searches its magnetic orders. B3LYP then relaxes it again on a coarser k-mesh, and its energy is corrected to the usual mesh by the change that r²SCAN shows between the two. In HSE06, where we tested it, that leaves an error of about 2 meV per atom in an insulator, and up to 20 in a metal. Where both functionals give a crystal no moments and a gap of over 0.15 eV, and r²SCAN shows that the coarser mesh displaces its structure, that is corrected in the same way."}, "values": {"volume_Å3_per_atom": 8.24, "density_g_per_cm3": 3.66, "formation_energy_eV_per_atom": -3.309, "band_gap_eV": 8.64, "least_direct_gap_eV": 8.64, "magnetic_order": "none"}, "structure": {"cell": {"a": 9.453, "b": 5.501, "c": 4.437}, "sites": [["Be", "4c", 0.0926, 0.25, 0.4335], ["Al", "4a", 0, 0, 0], ["Al", "4c", 0.2732, 0.25, 0.9944], ["O", "4c", 0.0904, 0.25, 0.7872], ["O", "4c", 0.4337, 0.25, 0.2411], ["O", "8d", 0.1626, 0.0163, 0.2581]], "relaxed_in": "B3LYP", "starting_structure": "a measured one from the Crystallography Open Database", "before_relaxation": {"space_group": "Pnma", "cell": {"a": 9.396, "b": 5.471, "c": 4.424}, "sites": [["Be", "4c", 0.0929, 0.25, 0.4333], ["Al", "4a", 0, 0, 0], ["Al", "4c", 0.2731, 0.25, 0.9949], ["O", "4c", 0.0901, 0.25, 0.7874], ["O", "4c", 0.433, 0.25, 0.2422], ["O", "8d", 0.1631, 0.0154, 0.2568]]}}, "measured": ["Measured at 298 K: a = 9.396 Å, b = 5.471 Å and c = 4.424 Å (Hazen and Finger, Physics and Chemistry of Minerals, 1987; COD 9005861). The relaxed volume is 1.5% larger. In the measured cell, the relaxed fractional coordinates put every atom within 0.01 Å of its measured place."], "notes_on_the_results": {"notes": ["Relaxed BeAl₂O₄: space group Pnma, 28 atoms in the primitive cell, 8.24 Å³ per atom, 3.66 g/cm³", "Neighbours: Be has 4 O (1 at 1.57, 2 at 1.64 and 1 at 1.69 Å) [BeO₄ tetrahedron, angles 98 to 119°]. Al1 has 6 O (2 at 1.87, 2 at 1.90 and 2 at 1.92 Å) [AlO₆ octahedron, angles 83 to 97°]. Al2 has 6 O at 1.87 to 2.03 Å [AlO₆ octahedron, angles 79 to 101°]. O1 has 1 Be at 1.57 Å and 3 Al (2 at 1.87 and 1 at 1.96 Å). O2 has 1 Be at 1.69 Å and 3 Al (1 at 1.87 and 2 at 1.90 Å). O3 has 1 Be at 1.64 Å and 3 Al (1 at 1.90, 1 at 1.92 and 1 at 2.03 Å). The shortest Be–Al distance is 2.52 Å, Al–Al 2.75 Å and Be–Be 3.31 Å.", "Formation energy: −3.309 eV per atom, from hcp Be (space group P6_3/mmc), fcc Al (space group Fm-3m) and O₂ molecules.", "Magnetism: no moments.", "r²SCAN had relaxed the crystal to 8.13 Å³ per atom.", "Band gap (B3LYP): 8.64 eV, direct, at Γ. On this structure r²SCAN's gap is 7.18 eV, and direct."]}, "run_times": {"this_calculation": ["r²SCAN single point, 2 runs (28 atoms): 4 s (18 k-points) and 46 s (48 k-points, spin-polarised) on 4 vCPUs (Intel Xeon).", "r²SCAN single point, 2 runs (28 atoms, 180 k-points): 12 to 14 s each on 16 vCPUs (Intel Xeon).", "r²SCAN relaxation (28 atoms, 48 k-points, 4 steps): 27 s on 16 vCPUs (Intel Xeon).", "B3LYP relaxation (28 atoms, 18 k-points, 6 steps): 3.8 min on 16 vCPUs (Intel Xeon).", "r²SCAN single point with band energies (28 atoms, 48 k-points, bands at 86 k-points): 11 s on 16 vCPUs (Intel Xeon).", "r²SCAN single point with band energies (28 atoms, 48 k-points, bands at 4 k-points): 9 s on 4 vCPUs (Intel Xeon).", "B3LYP single point (28 atoms, 30 k-points): 23 s on 16 vCPUs (Intel Xeon).", "Together these used 87 vCPU-minutes."]}}